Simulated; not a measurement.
{"material": "ZnSe/Al₀.₉₃₇₅Ga₀.₀₆₂₅As on Al₀.₉₃₇₅Ga₀.₀₆₂₅As(110)", "family": "junctions between semiconductors of different families", "design": {"substrate": "Al0.9375Ga0.0625As", "face": "110", "first": "ZnSe", "second": "Al0.9375Ga0.0625As"}, "junction": "ZnSe/Al₀.₉₃₇₅Ga₀.₀₆₂₅As on Al₀.₉₃₇₅Ga₀.₀₆₂₅As(110)", "substrate": "Al0.9375Ga0.0625As", "face": "110", "method": "VASP. Each layer is strained to the substrate's lattice and relaxed in r²SCAN+rVV10. Its band edges are HSE06's, plus the shift that spin–orbit coupling gives the valence edge in r²SCAN. A superlattice of the two, relaxed in r²SCAN, lines them up. An alloy's conduction edge is the centre of its lowest unfolded valley. Its valence edge comes from the centre of its cell's three top levels, split again by the standard three-band formula, with its parents' calculated splitting under this strain and the cell's own strength of spin–orbit coupling.", "check_against_measurements": {"summary": "Against 14 measured junctions between families, the barrier for holes missed by 0.38 eV on average and by up to 0.75. Ten have germanium or its tin alloy as one side, six of them from one laboratory, and all ten steps came out too large in size. Only two join a III–V to a II–VI, and both came out about 0.2 eV too small. The other two, with silicon and copper chloride, came out 0.6 eV too small, and silicon-rich layers were left out of these rules after that was seen. Ten were measured on (001), where the offset depends on the interface's make-up, and all were calculated on (110). Barriers for electrons missed by 0.34 on average, their changes were no better than predicting none, and the gaps weren't scored.", "properties": {"barrier for holes": {"bar": "missed, with values 0.38 eV off on average against a bar of 0.34, though its error in a change is 0.17 where predicting no change has 0.49", "least_change_taken_as_resolved": "0.65 eV"}}, "failed": {"barrier for electrons": "an error in a change of 0.34 eV, against a bar of 0.17 and 0.33 for predicting no change"}}, "limits": "The atoms are at rest and the interfaces abrupt. Each layer is taken as coherent and uniform, whether or not it could be grown so. This method's gaps are mostly too small, by up to about 0.3 eV in cubic III–V compounds, 0.5 in cubic II–VI ones and 0.9 in ZnO, so it can close a narrow gap that is really open. Real interfaces between families mix and dope each other, which is left out. Against the centre of the top levels in cells of 256 atoms, in r²SCAN without spin–orbit coupling, an alloy's valence edge was mostly within 0.04 eV, but up to 0.12 too low in alloys of very unlike anions, whose highest, partly localised level lay up to 0.18 above it. The small cell also mixes the valleys, so the conduction edge can lie 0.3 eV above the cell's lowest level, and is then uncertain by about 0.1.", "definition": "A barrier is the step in energy that a carrier meets in passing from the first layer into the second, as the mean of the superlattice's two interfaces. For electrons it is the second layer's conduction edge less the first's, and for holes the first layer's valence edge less the second's.", "barriers_eV": {"HSE06": {"electrons": 0.222, "holes": -0.546}, "HSE06 with spin–orbit coupling": {"electrons": 0.222, "holes": -0.528}}, "alignment_as_calculated": "of type II, with electrons in the first layer and holes in the second, whose edges lie 1.77 eV apart, though its smaller barrier is near enough to zero for the method's error to change the type", "first_layer": {"material": "ZnSe", "cell": "four atoms", "unstrained_a_by_Vegards_law_A": 5.647, "mean_strain_in_plane_percent": 0.32, "strain_along_growth_axis_percent": -0.2, "mean_tensile_stress_in_plane_GPa": 0.5, "mean_bond_lengths_A": {"Zn–Se": 2.449}, "band_gap_eV": {"HSE06": 2.411, "HSE06 with spin–orbit coupling": 2.295}, "HSE06_valleys_above_conduction_edge_eV": {"Γ": [0.0], "L": [1.21, 1.21, 1.25, 1.25], "X": [1.41, 1.41, 1.42], "Δ": [1.53, 1.53, 1.54]}, "r2SCAN_splitting_of_top_two_valence_bands_eV": 0.017, "structure_before_relaxing": {"cell_A": [[4.006, 0.0, 0.0], [0.0, 5.665, 0.0], [0.0, 0.0, 3.985]], "symbols": ["Zn", "Se", "Zn", "Se"], "positions_A": [[0.0, 0.0, 0.996], [0.0, 1.416, 2.989], [2.003, 2.832, 2.989], [2.003, 4.249, 0.996]]}, "structure_after_relaxing": {"cell_A": [[4.006, 0.0, 0.0], [0.0, 5.665, 0.0], [0.0, 0.0, 3.985]], "symbols": ["Zn", "Se", "Zn", "Se"], "positions_A": [[-0.0, -0.001, 0.996], [0.0, 1.417, 2.989], [2.003, 2.831, 2.989], [2.003, 4.25, 0.996]]}}, "second_layer": {"material": "Al0.9375Ga0.0625As", "cell": "one special quasirandom structure of 32 atoms", "unstrained_a_by_Vegards_law_A": 5.665, "mean_strain_in_plane_percent": 0.0, "strain_along_growth_axis_percent": 0.01, "mean_tensile_stress_in_plane_GPa": -0.0, "mean_bond_lengths_A": {"Al–As": 2.453, "Ga–As": 2.456}, "band_gap_eV": {"HSE06": 2.087, "HSE06 with spin–orbit coupling": 1.989}, "HSE06_valleys_above_conduction_edge_eV": {"X": [0.0, 0.0, 0.0], "Δ": [0.13, 0.13, 0.13], "Γ": [0.7], "L": [0.73, 0.73, 0.73, 0.73]}, "splitting_of_top_two_valence_bands_from_its_parents_under_this_strain_eV": 0.0, "small_cells_own_highest_level_above_the_valence_edge_eV": 0.0, "structure_before_relaxing": {"cell_A": [[8.012, 0.0, 0.0], [0.0, 11.33, 0.0], [0.0, 0.0, 8.012]], "symbols": ["Al", "As", "Al", "As", "Al", "As", "Al", "As", "Al", "As", "Al", "As", "Al", "As", "Al", "As", "Al", "As", "Al", "As", "Al", "As", "Al", "As", "Al", "As", "Al", "As", "Al", "As", "Ga", "As"], "positions_A": [[0.0, 0.0, 1.001], [0.0, 1.416, 3.004], [2.003, 2.832, 3.004], [2.003, 4.249, 1.001], [0.0, 0.0, 5.007], [0.0, 1.416, 7.01], [2.003, 2.832, 7.01], [2.003, 4.249, 5.007], [0.0, 5.665, 1.001], [0.0, 7.081, 3.004], [2.003, 8.498, 3.004], [2.003, 9.914, 1.001], [0.0, 5.665, 5.007], [0.0, 7.081, 7.01], [2.003, 8.498, 7.01], [2.003, 9.914, 5.007], [4.006, 0.0, 1.001], [4.006, 1.416, 3.004], [6.009, 2.832, 3.004], [6.009, 4.249, 1.001], [4.006, 0.0, 5.007], [4.006, 1.416, 7.01], [6.009, 2.832, 7.01], [6.009, 4.249, 5.007], [4.006, 5.665, 1.001], [4.006, 7.081, 3.004], [6.009, 8.498, 3.004], [6.009, 9.914, 1.001], [4.006, 5.665, 5.007], [4.006, 7.081, 7.01], [6.009, 8.498, 7.01], [6.009, 9.914, 5.007]]}, "structure_after_relaxing": {"cell_A": [[8.012, 0.0, 0.0], [0.0, 11.33, 0.0], [0.0, 0.0, 8.012]], "symbols": ["Al", "As", "Al", "As", "Al", "As", "Al", "As", "Al", "As", "Al", "As", "Al", "As", "Al", "As", "Al", "As", "Al", "As", "Al", "As", "Al", "As", "Al", "As", "Al", "As", "Al", "As", "Ga", "As"], "positions_A": [[0.001, -0.001, 1.0], [-0.001, 1.415, 3.005], [2.003, 2.833, 3.005], [2.003, 4.25, 1.001], [0.001, -0.001, 5.009], [0.0, 1.417, 7.011], [2.003, 2.832, 7.011], [2.003, 4.25, 5.009], [-0.002, 5.666, 1.002], [0.0, 7.081, 3.005], [2.003, 8.498, 3.005], [2.003, 9.914, 1.002], [-0.002, 5.666, 5.007], [0.003, 7.08, 7.011], [2.003, 8.501, 7.011], [2.003, 9.914, 5.007], [4.005, -0.001, 1.0], [4.007, 1.415, 3.005], [6.009, 2.833, 3.005], [6.009, 4.248, 1.002], [4.005, -0.001, 5.009], [4.006, 1.417, 7.011], [6.009, 2.833, 7.011], [6.009, 4.248, 5.008], [4.007, 5.666, 1.002], [4.005, 7.081, 3.005], [6.009, 8.495, 3.005], [6.009, 9.915, 1.004], [4.007, 5.666, 5.007], [4.003, 7.08, 7.011], [6.009, 8.497, 7.011], [6.009, 9.915, 5.005]]}}, "superlattice_before_relaxing": {"cell_A": [[8.012, 0.0, 0.0], [0.0, 11.33, 0.0], [0.0, 0.0, 31.964]], "symbols": ["Zn", "Se", "Zn", "Se", "Zn", "Se", "Zn", "Se", "Zn", "Se", "Zn", "Se", "Zn", "Se", "Zn", "Se", "Zn", "Se", "Zn", "Se", "Zn", "Se", "Zn", "Se", "Zn", "Se", "Zn", "Se", "Zn", "Se", "Zn", "Se", "Zn", "Se", "Zn", "Se", "Zn", "Se", "Zn", "Se", "Zn", "Se", "Zn", "Se", "Zn", "Se", "Zn", "Se", "Zn", "Se", "Zn", "Se", "Zn", "Se", "Zn", "Se", "Zn", "Se", "Zn", "Se", "Zn", "Se", "Zn", "Se", "Al", "As", "Al", "As", "Al", "As", "Al", "As", "Al", "As", "Al", "As", "Al", "As", "Al", "As", "Al", "As", "Al", "As", "Al", "As", "Al", "As", "Al", "As", "Al", "As", "Al", "As", "Ga", "As", "Al", "As", "Al", "As", "Al", "As", "Al", "As", "Al", "As", "Al", "As", "Al", "As", "Al", "As", "Al", "As", "Al", "As", "Al", "As", "Al", "As", "Al", "As", "Al", "As", "Al", "As", "Ga", "As"], "positions_A": [[0.0, 11.329, 0.996], [0.0, 1.417, 2.989], [2.003, 2.831, 2.989], [2.003, 4.25, 0.996], [0.0, 11.329, 4.981], [0.0, 1.417, 6.974], [2.003, 2.831, 6.974], [2.003, 4.25, 4.981], [0.0, 11.329, 8.966], [0.0, 1.417, 10.958], [2.003, 2.831, 10.958], [2.003, 4.25, 8.966], [0.0, 11.329, 12.951], [0.0, 1.417, 14.943], [2.003, 2.831, 14.943], [2.003, 4.25, 12.951], [0.0, 5.664, 0.996], [0.0, 7.082, 2.989], [2.003, 8.496, 2.989], [2.003, 9.915, 0.996], [0.0, 5.664, 4.981], [0.0, 7.082, 6.974], [2.003, 8.496, 6.974], [2.003, 9.915, 4.981], [0.0, 5.664, 8.966], [0.0, 7.082, 10.958], [2.003, 8.496, 10.958], [2.003, 9.915, 8.966], [0.0, 5.664, 12.951], [0.0, 7.082, 14.943], [2.003, 8.496, 14.943], [2.003, 9.915, 12.951], [4.006, 11.329, 0.996], [4.006, 1.417, 2.989], [6.009, 2.831, 2.989], [6.009, 4.25, 0.996], [4.006, 11.329, 4.981], [4.006, 1.417, 6.974], [6.009, 2.831, 6.974], [6.009, 4.25, 4.981], [4.006, 11.329, 8.966], [4.006, 1.417, 10.958], [6.009, 2.831, 10.958], [6.009, 4.25, 8.966], [4.006, 11.329, 12.951], [4.006, 1.417, 14.943], [6.009, 2.831, 14.943], [6.009, 4.25, 12.951], [4.006, 5.664, 0.996], [4.006, 7.082, 2.989], [6.009, 8.496, 2.989], [6.009, 9.915, 0.996], [4.006, 5.664, 4.981], [4.006, 7.082, 6.974], [6.009, 8.496, 6.974], [6.009, 9.915, 4.981], [4.006, 5.664, 8.966], [4.006, 7.082, 10.958], [6.009, 8.496, 10.958], [6.009, 9.915, 8.966], [4.006, 5.664, 12.951], [4.006, 7.082, 14.943], [6.009, 8.496, 14.943], [6.009, 9.915, 12.951], [0.001, 11.329, 16.939], [8.011, 1.415, 18.944], [2.003, 2.833, 18.944], [2.003, 4.25, 16.94], [0.001, 11.329, 20.949], [-0.0, 1.417, 22.95], [2.003, 2.832, 22.95], [2.003, 4.25, 20.948], [8.01, 5.666, 16.942], [0.0, 7.081, 18.944], [2.003, 8.498, 18.944], [2.003, 9.914, 16.941], [8.01, 5.666, 20.946], [0.003, 7.08, 22.95], [2.003, 8.501, 22.95], [2.003, 9.914, 20.947], [4.005, 11.329, 16.939], [4.007, 1.415, 18.944], [6.009, 2.833, 18.944], [6.009, 4.248, 16.941], [4.005, 11.329, 20.949], [4.006, 1.417, 22.95], [6.009, 2.833, 22.95], [6.009, 4.248, 20.947], [4.007, 5.666, 16.942], [4.005, 7.081, 18.944], [6.009, 8.495, 18.944], [6.009, 9.915, 16.944], [4.007, 5.666, 20.946], [4.003, 7.08, 22.95], [6.009, 8.497, 22.95], [6.009, 9.915, 20.944], [0.001, 11.329, 24.952], [8.011, 1.415, 26.956], [2.003, 2.833, 26.956], [2.003, 4.25, 24.952], [0.001, 11.329, 28.961], [-0.0, 1.417, 30.962], [2.003, 2.832, 30.962], [2.003, 4.25, 28.96], [8.01, 5.666, 24.954], [0.0, 7.081, 26.956], [2.003, 8.498, 26.956], [2.003, 9.914, 24.954], [8.01, 5.666, 28.959], [0.003, 7.08, 30.962], [2.003, 8.501, 30.962], [2.003, 9.914, 28.959], [4.005, 11.329, 24.952], [4.007, 1.415, 26.956], [6.009, 2.833, 26.956], [6.009, 4.248, 24.953], [4.005, 11.329, 28.961], [4.006, 1.417, 30.962], [6.009, 2.833, 30.962], [6.009, 4.248, 28.959], [4.007, 5.666, 24.954], [4.005, 7.081, 26.956], [6.009, 8.495, 26.956], [6.009, 9.915, 24.956], [4.007, 5.666, 28.959], [4.003, 7.08, 30.962], [6.009, 8.497, 30.962], [6.009, 9.915, 28.957]]}, "superlattice_after_relaxing": {"cell_A": [[8.012, 0.0, 0.0], [0.0, 11.33, 0.0], [0.0, 0.0, 31.964]], "symbols": ["Zn", "Se", "Zn", "Se", "Zn", "Se", "Zn", "Se", "Zn", "Se", "Zn", "Se", "Zn", "Se", "Zn", "Se", "Zn", "Se", "Zn", "Se", "Zn", "Se", "Zn", "Se", "Zn", "Se", "Zn", "Se", "Zn", "Se", "Zn", "Se", "Zn", "Se", "Zn", "Se", "Zn", "Se", "Zn", "Se", "Zn", "Se", "Zn", "Se", "Zn", "Se", "Zn", "Se", "Zn", "Se", "Zn", "Se", "Zn", "Se", "Zn", "Se", "Zn", "Se", "Zn", "Se", "Zn", "Se", "Zn", "Se", "Al", "As", "Al", "As", "Al", "As", "Al", "As", "Al", "As", "Al", "As", "Al", "As", "Al", "As", "Al", "As", "Al", "As", "Al", "As", "Al", "As", "Al", "As", "Al", "As", "Al", "As", "Ga", "As", "Al", "As", "Al", "As", "Al", "As", "Al", "As", "Al", "As", "Al", "As", "Al", "As", "Al", "As", "Al", "As", "Al", "As", "Al", "As", "Al", "As", "Al", "As", "Al", "As", "Al", "As", "Ga", "As"], "positions_A": [[-0.012, 11.336, 0.913], [-0.001, 1.334, 2.988], [2.003, 2.741, 2.984], [2.003, 4.203, 0.99], [-0.001, 11.253, 4.984], [-0.0, 1.343, 6.98], [2.003, 2.757, 6.97], [2.003, 4.174, 4.97], [-0.0, 11.255, 8.977], [0.0, 1.342, 10.975], [2.003, 2.756, 10.96], [2.003, 4.176, 8.966], [0.0, 11.24, 12.961], [0.0, 1.37, 14.952], [2.003, 2.846, 15.031], [2.003, 4.167, 12.955], [-0.003, 5.677, 0.916], [-0.002, 7.0, 2.989], [2.002, 8.407, 2.981], [2.003, 9.871, 0.991], [-0.0, 5.589, 4.984], [-0.0, 7.008, 6.98], [2.003, 8.423, 6.97], [2.003, 9.839, 4.969], [0.0, 5.59, 8.977], [0.0, 7.007, 10.975], [2.003, 8.421, 10.959], [2.003, 9.841, 8.966], [0.0, 5.575, 12.96], [0.0, 7.036, 14.952], [2.003, 8.511, 15.031], [2.003, 9.832, 12.955], [4.017, 11.336, 0.913], [4.006, 1.334, 2.988], [6.008, 2.742, 2.985], [6.008, 4.2, 0.99], [4.006, 11.253, 4.984], [4.005, 1.343, 6.98], [6.008, 2.757, 6.971], [6.008, 4.174, 4.971], [4.006, 11.255, 8.977], [4.006, 1.342, 10.975], [6.009, 2.756, 10.96], [6.009, 4.176, 8.966], [4.006, 11.24, 12.961], [4.006, 1.37, 14.952], [6.009, 2.846, 15.031], [6.009, 4.167, 12.955], [4.009, 5.677, 0.916], [4.007, 7.0, 2.989], [6.008, 8.414, 2.976], [6.008, 9.862, 0.986], [4.005, 5.589, 4.984], [4.006, 7.008, 6.98], [6.008, 8.423, 6.97], [6.008, 9.839, 4.97], [4.006, 5.59, 8.977], [4.006, 7.007, 10.975], [6.009, 8.421, 10.96], [6.009, 9.841, 8.966], [4.006, 5.575, 12.96], [4.006, 7.036, 14.952], [6.009, 8.511, 15.032], [6.009, 9.832, 12.955], [0.0, 11.346, 16.99], [8.011, 1.494, 18.939], [2.003, 2.912, 18.952], [2.003, 4.301, 16.948], [0.001, 11.402, 20.943], [0.0, 1.489, 22.943], [2.003, 2.904, 22.954], [2.003, 4.322, 20.957], [8.012, 5.681, 16.989], [0.0, 7.159, 18.938], [2.003, 8.577, 18.951], [2.003, 9.967, 16.948], [8.01, 5.737, 20.94], [0.004, 7.152, 22.943], [2.003, 8.573, 22.954], [2.003, 9.986, 20.956], [4.006, 11.346, 16.99], [4.006, 1.494, 18.939], [6.009, 2.912, 18.951], [6.009, 4.302, 16.947], [4.005, 11.402, 20.943], [4.006, 1.489, 22.943], [6.009, 2.904, 22.954], [6.009, 4.321, 20.956], [4.006, 5.681, 16.989], [4.006, 7.159, 18.938], [6.009, 8.575, 18.95], [6.009, 9.967, 16.948], [4.007, 5.737, 20.94], [4.002, 7.152, 22.943], [6.009, 8.568, 22.951], [6.009, 9.988, 20.951], [0.001, 11.401, 24.942], [8.01, 1.486, 26.944], [2.003, 2.902, 26.956], [2.003, 4.321, 24.955], [0.002, 11.411, 28.954], [-0.001, 1.466, 30.96], [2.003, 2.846, 30.917], [2.003, 4.321, 28.963], [8.01, 5.736, 24.944], [0.001, 7.152, 26.943], [2.003, 8.569, 26.957], [2.003, 9.987, 24.956], [8.012, 5.739, 28.945], [0.012, 7.122, 30.955], [2.003, 8.525, 30.916], [2.003, 9.992, 28.961], [4.005, 11.401, 24.942], [4.007, 1.486, 26.944], [6.009, 2.904, 26.958], [6.009, 4.321, 24.956], [4.004, 11.411, 28.954], [4.006, 1.467, 30.96], [6.009, 2.847, 30.915], [6.009, 4.325, 28.962], [4.007, 5.736, 24.944], [4.005, 7.152, 26.943], [6.009, 8.565, 26.951], [6.009, 9.988, 24.955], [4.005, 5.739, 28.945], [3.994, 7.122, 30.955], [6.008, 8.484, 30.873], [6.009, 9.996, 28.949]]}, "run_times": ["r²SCAN+rVV10 relaxation of a strained layer in VASP, 2 runs (4 to 32 atoms): 78 to 566 s each on 16 vCPUs (AMD EPYC).", "r²SCAN and HSE06 levels of a strained layer in VASP, 2 runs (4 to 32 atoms): 102 to 609 s each on 16 vCPUs (AMD EPYC, Intel Xeon).", "r²SCAN levels of a strained layer, without and with spin–orbit coupling, in VASP, 2 runs (4 to 32 atoms): 53 to 395 s each on 16 vCPUs (AMD EPYC).", "r²SCAN relaxation of the superlattice in VASP (128 atoms): 2,254 s on 60 vCPUs (AMD EPYC)."]}